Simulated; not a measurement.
{"formula": "Mg3Sn(CO3)4", "space_group": "R32", "property": "elastic stiffness", "method": {"name": "r²SCAN, from the stresses under strains of about 1% with the atoms relaxed, at 0 K", "program": "dft", "known_error": "In our tests of r²SCAN on semiconductors and insulators without moments, the bulk modulus was typically 6% from the measured one (167 crystals), and the shear modulus 4%, mostly too high (57)."}, "notes": ["The constants are the independent ones, in Voigt's notation, with x along a and y in the plane of a and b.", "The first three moduli are a polycrystal's, as Hill's means of Reuss's and Voigt's bounds, and they give the sound speeds and the Debye temperature. The hydrostatic bulk modulus is a single crystal's, in the limit of zero pressure. The minimum conductivity is Cahill's estimate of what vibrations alone would carry in the same solid fully disordered, at high temperature, and isn't the crystal's.", "An elastically stable crystal can still have unstable vibrations.", "The values leave out spin–orbit coupling.", "The remaining notes are on the crystal's structure and ground state.", "The gap in r²SCAN is typically 20 to 30% too narrow, by our tests.", "With spin–orbit coupling a gap in r²SCAN is usually too narrow, so it needn't be nearer the real one than the gap without."], "structure": {"cell": {"a": 9.58, "c": 7.885}, "sites": [["Mg", "9d", 0.5465, 0, 0], ["Sn", "3a", 0, 0, 0], ["C", "3b", 0, 0, 0.5], ["C", "9e", 0.4536, 0, 0.5], ["O", "9e", 0.5884, 0, 0.5], ["O", "9e", 0.8655, 0, 0.5], ["O", "18f", 0.0113, 0.2122, 0.1902]], "relaxed_in": "r²SCAN", "starting_structure": "a calculated one from the Alexandria database"}, "values": {"bulk_modulus_GPa": 106, "shear_modulus_GPa": 44.9, "young_modulus_GPa": 118, "poisson_ratio": 0.31, "elastically_stable": true, "elastic_constants_GPa": {"C11": 215, "C12": 99.3, "C13": 64.1, "C33": 123, "C44": 40.3, "C14": 19.8}, "density_g_per_cm3": 3.43, "hydrostatic_bulk_modulus_GPa": 100, "bulk_modulus_bounds_GPa": [100, 112], "shear_modulus_bounds_GPa": [40.5, 49.4], "universal_anisotropy_index": 1.2, "bulk_over_shear_modulus": 2.36, "young_moduli_along_x_y_z_GPa": [138, 138, 96.6], "linear_compressibilities_along_x_y_z_per_TPa": [1.93, 1.93, 6.13], "longitudinal_sound_speed_km_per_s": 6.95, "transverse_sound_speed_km_per_s": 3.62, "mean_sound_speed_km_per_s": 4.05, "debye_temperature_K": 552, "minimum_lattice_thermal_conductivity_W_per_m_K": 1.7}, "ground_state": {"method": "r²SCAN", "program": "dft", "energy_above_hull_meV_per_atom": 59, "magnetic_order": "none"}, "run_times": {"this_property": ["r²SCAN relaxation in a fixed cell for the elastic constants, 5 runs (20 atoms, 100 k-points): from 7 s (2 steps) to 21 s (6 steps) on 16 vCPUs (AMD EPYC), summing to 74 s."]}}